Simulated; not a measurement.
{"formula": "Na2Gd2MgSi4O12F2", "space_group": "P2_1/c", "property": "Mössbauer parameters", "of": {"nucleus": "155Gd"}, "method": {"name": "r²SCAN", "program": "dft", "known_error": "In our tests its isomer shifts missed 17 measured ones by 0.02 mm/s on average, of a range of 0.7."}, "notes": ["The parameters are for atoms at rest. Velocities are for the γ ray of 86.5 keV. The coupling is eQVzz, for the ground level's tabulated quadrupole moment Q of +1270 mb (Stone, IAEA, INDC(NDS)-0833, 2021).", "The isomer shift is against a source in SmPd₃, from the density at the nucleus by a straight line that is fitted to the measured shifts of 17 sites. Thirteen of those sites are in closely related silicides, and none is in an oxide. In our tests on three metals, Vzz was 0.4 to 1.6 times the measured one.", "Spin–orbit coupling is left out, which can move the gradients at and beside Gd. In our tests it moved some heavy elements' by next to nothing, and Bi's in Bi₂Se₃ by over half.", "The gradients are those of the magnetic state, whose order, uneven filling of the orbitals or slight distortion can give a site a gradient or an asymmetry that the structure's symmetry forbids.", "The remaining notes are on the crystal's structure and ground state.", "The gap in r²SCAN is typically 20 to 30% too narrow, by our tests.", "r²SCAN can choose the wrong magnetic order, or give one to a crystal that really has none."], "caution": "The crystal's structure or ground state is in some doubt; see the notes after the results.", "values": {"sites": {"Gd": {"isomer_shift_mm_per_s": 0.54, "quadrupole_coupling_mm_per_s": 7.49, "Vzz_1e21_V_per_m2": 17.0, "asymmetry": 0.48, "Vzz_axis": "at 48° to its shortest bond (to O)"}}}, "structure": {"cell": {"a": 5.164, "b": 7.498, "c": 14.364, "beta": 90.23}, "sites": [["Na", "4e", 0.5009, 0.0392, 0.7886], ["Gd", "4e", 0.4855, 0.2291, 0.5428], ["Mg", "2a", 0, 0, 0], ["Si", "4e", 0.0241, 0.7402, 0.814], ["Si", "4e", 0.0373, 0.6291, 0.1148], ["O", "4e", 0.1398, 0.5409, 0.8466], ["O", "4e", 0.1383, 0.238, 0.9463], ["O", "4e", 0.1465, 0.7284, 0.2098], ["O", "4e", 0.1652, 0.6257, 0.3856], ["O", "4e", 0.2856, 0.2426, 0.6865], ["O", "4e", 0.2869, 0.5566, 0.0585], ["F", "4e", 0.3371, 0.5388, 0.5615]], "relaxed_in": "r²SCAN", "starting_structure": "a measured one from the Crystallography Open Database"}, "ground_state": {"method": "r²SCAN", "program": "dft", "energy_above_hull_meV_per_atom": 0, "magnetic_order": "antiferromagnetic", "kind_of_order_is_decided_in_this_method": false}, "notes_on_the_results": {"notes": ["No hyperfine field is given, since in our tests at Eu and Gd its contact part was 3 to 8 times the whole measured field.", "The remaining notes are on the crystal's structure and ground state.", "The magnetic order is undecided, since the lowest states are too close to rank with confidence."]}, "run_times": {"this_property": ["r²SCAN single point with electric field gradients (46 atoms, 72 k-points, spin-polarised): 2.3 min on 16 vCPUs (AMD EPYC)."]}}